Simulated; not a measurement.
{"formula": "CsRbNbCl6", "space_group": "P-31c", "property": "refractive index and optical absorption", "method": {"name": "r²SCAN+rVV10 by independent particles, moved to HSE06's gap, without excitons, local fields, phonons or spin–orbit coupling", "program": "dft", "known_error": "We have no test on magnets, and in our tests on 54 other crystals with direct gaps over 1.2 eV, it missed the refractive index measured below the gap by 3% on average."}, "notes": ["The onsets share the error of HSE06's gap. In our one test on a magnet of a 4d or 5d metal HSE06's gap was about 2 eV wider than the measured one, and in 44 magnetic insulators of 3d metals it missed by 0.7 eV on average.", "The remaining notes are on the crystal's structure and ground state.", "Without a U, the gap in r²SCAN+rVV10 of a compound with moments on an open d shell can be several times too narrow.", "r²SCAN+rVV10 can choose the wrong magnetic order, or give one to a crystal that really has none."], "caution": "Some of these results are doubtful; see the notes after them.", "values": {"refractive_index_at_long_wavelengths": 1.72, "electronic_permittivity": 2.95, "refractive_index_at_589_nm": 1.69, "refractive_index_at_589_nm_by_polarisation": {"across c": 1.71, "along c": 1.66}, "birefringence_at_long_wavelengths": 0.017, "birefringence_at_589_nm": 0.081, "abbe_number": null, "onset_of_direct_absorption_at_1_per_μm_eV": 1.71, "onset_above_band_gap_eV": 0.09, "onset_of_direct_absorption_at_10_per_μm_eV": 4.62, "direct_absorption_at_589_nm_per_μm": 0, "efficiency_of_an_ideal_solar_cell_0.5_μm_thick_by_direct_absorption_percent": 8.1}, "structure": {"cell": {"a": 7.922, "c": 11.498}, "sites": [["Cs", "2b", 0, 0, 0], ["Rb", "2c", "1/3", "2/3", 0.25], ["Nb", "2d", "2/3", "1/3", 0.25], ["Cl", "12i", 0.0806, 0.42, 0.628]], "relaxed_in": "r²SCAN+rVV10", "starting_structure": "a calculated one from the Alexandria database"}, "ground_state": {"method": "r²SCAN+rVV10", "program": "dft", "energy_above_hull_meV_per_atom": 104, "magnetic_order": "ferromagnetic", "kind_of_order_is_decided_in_this_method": false}, "notes_on_the_results": {"notes": ["Every transition is moved up by 1.18 eV, which makes the least direct gap 1.63 eV, as in HSE06. That is also its band gap.", "The transition across r²SCAN+rVV10's least direct gap, at Γ, is forbidden or nearly so: its Kane energy 2|p|²/m is under 0.01 eV. No transition at that point up to 3.0 eV higher has a mean Kane energy of 1 eV.", "Some polarisation reaches 1 per μm at 1.68 eV, and at 1.77 eV all of them do, a spread of 0.08 eV. By axis, it is first reached at 1.72 eV across c and 1.68 eV along c.", "Up to 9 eV, the mean ε₂, smoothed by 0.1 eV, has 5 peaks, of which the lowest in energy and the most prominent are 0.53 at 1.8 eV, 3.0 at 5.2 eV, 3.2 at 7.6 eV and 4.4 at 8.7 eV.", "The mean index rises by 0.1980 from 656 to 486 nm, for an Abbe number of 3.5, which doesn't count, since the crystal absorbs at or near those wavelengths.", "Sunlight (AM1.5G) offers 24.7 mA/cm² above the band gap of 1.63 eV, of which a film 500 nm thick on a mirror, with no reflection at its front, absorbs 6.8. With only the radiative loss of a perfect absorber with that gap, a film's efficiency would be 8.1%. That is as uncertain as the absorption near the edge.", "The shift exceeds the gap that it corrects, so the strength of the absorption near the edge is uncertain. Where that absorption is strong, the index is uncertain too, even at long wavelengths. In a magnet one shift for all transitions is crude, and those within an ion's own shell, which colour many such crystals, are missing. Its magnetic order, with its orbitals, has less symmetry than the given structure, and so adds to any difference between polarisations. Domains, or warmth, would average that part out.", "The order of its spins splits polarisations that the given structure makes alike, so the spread of the onsets is unsure, and the birefringence may owe something to that order.", "The remaining notes are on the crystal's structure and ground state.", "The magnetic order is undecided, since the lowest states are too close to rank with confidence. The spins lie 7.3 Å or more apart and hardly couple, so they would be paramagnetic at all but the lowest temperatures.", "A distortion to a lower symmetry strains the crystal by up to 0.4% and shifts atoms by up to 0.05 Å, which is averaged out in the structure that is given."]}, "run_times": {"this_property": ["HSE06 single point with band energies (18 atoms, 18 k-points, bands at 4 k-points, spin-polarised): 47 s on 32 vCPUs (Intel Xeon).", "r²SCAN+rVV10 single point with independent-particle optics (18 atoms, 60 k-points, 30-point k-mesh for the optics, 191 bands, k·p interpolation between the k-points, spin-polarised): 3.2 min on 16 vCPUs (AMD EPYC).", "r²SCAN+rVV10 single point with independent-particle optics (18 atoms, 60 k-points, 1 k-point for the optics, 35 empty bands, spin-polarised): 62 s on 16 vCPUs (Intel Xeon).", "Together these used 93 vCPU-minutes."]}}